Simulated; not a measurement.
{"formula": "ScHf6Zr", "space_group": "Amm2", "property": "relaxed structure and formation energy", "method": {"name": "r²SCAN", "program": "dft", "known_error": "On alloys and other crystals with few anions or none in our tests, it missed measured formation enthalpies by 0.05 eV per atom and volumes by 1.5% on average. Its competing phases and elements may have used any of our builds. Put on one zero, their energies agreed within 0.13 meV per atom in nine of ten, but about one magnetic run in fifty ended in another state."}, "notes": ["A learned potential took the relaxation's first steps, and DFT finished it. No distortion of lower symmetry was looked for, except any that an order of spins or orbitals brings, so the crystal may be unstable against one.", "The values with spin–orbit coupling rest on a further run, with no atom moved. All the others leave it out.", "The hull is built from a list of measured and predicted phases of these elements, in the same method. Most of those were relaxed by a learned potential and then loosely by DFT, which in a few left the potential's cell as it was.", "In our tests the cohesive energies of 22 transition metals missed by 0.4 eV per atom on average, and a compound carries its elements' errors in proportion.", "The states at the Fermi level are averaged over about 0.1 eV.", "A label such as Hf1 counts that element's sites, in the structure's order.", "The formation energy is relative to hcp Sc (ferromagnetic in r²SCAN, unlike the real metal; the moments lower that metal by about 40 meV per Sc atom), hcp Hf and ω-Zr (lower in r²SCAN than its usual form).", "Our list of phases has no other structure of this formula, so none was compared."], "structure": {"cell": {"a": 5.049, "b": 6.432, "c": 11.141}, "sites": [["Sc", "2a", 0, 0, 0], ["Hf", "2a", 0, 0, 0.4987], ["Hf", "2b", 0.5, 0, 0.3327], ["Hf", "4d", 0, 0.2476, 0.2493], ["Hf", "4e", 0.5, 0.2476, 0.5835], ["Zr", "2b", 0.5, 0, 0.8308]], "relaxed_in": "r²SCAN", "before_relaxation": {"source": "a calculated one from the Alexandria database", "space_group": "Amm2", "cell": {"a": 5.075, "b": 6.42, "c": 11.122}, "sites": [["Sc", "2a", 0, 0, 0], ["Hf", "2a", 0, 0, 0.4987], ["Hf", "2b", 0.5, 0, 0.3329], ["Hf", "4d", 0, 0.2474, 0.2494], ["Hf", "4e", 0.5, 0.2473, 0.5835], ["Zr", "2b", 0.5, 0, 0.8309]]}}, "values": {"formation_energy_eV_per_atom": -0.004, "energy_above_hull_meV_per_atom": 6, "cohesive_energy_eV_per_atom": 5.99, "band_gap_eV": 0.0, "states_at_fermi_level_per_eV_per_atom": 0.61, "unenhanced_sommerfeld_coefficient_mJ_per_K2_per_mol_of_atoms": 1.44, "density_g_per_cm3": 11.08, "volume_Å3_per_atom": 22.61, "magnetic_order": "none", "formation_energy_with_spin_orbit_eV_per_atom": -0.005, "band_gap_with_spin_orbit_eV": 0.0, "states_at_fermi_level_with_spin_orbit_per_eV_per_atom": 0.62, "dimensions_of_bonding": 3, "is_polar": true, "nearest_neighbours_Å": {"Hf–Hf": 3.13, "Hf–Zr": 3.14, "Sc–Hf": 3.14}, "neighbours": {"Sc": "10 Hf at 3.14 to 3.23 Å and 2 Zr at 3.15 Å [anticuboctahedron]", "Hf1": "10 Hf (6 at 3.13, 2 at 3.20 and 2 at 3.23 Å) and 2 Sc at 3.22 Å [anticuboctahedron]", "Hf2": "10 Hf (6 at 3.13 and 4 at 3.22 Å) and 2 Zr at 3.22 Å [anticuboctahedron]", "Hf3": "8 Hf at 3.13 to 3.25 Å, 2 Zr at 3.14 Å and 2 Sc at 3.20 and 3.23 Å [anticuboctahedron]", "Hf4": "8 Hf at 3.13 to 3.25 Å, 2 Sc at 3.14 Å and 2 Zr at 3.18 and 3.25 Å [anticuboctahedron]", "Zr": "10 Hf at 3.14 to 3.25 Å and 2 Sc at 3.15 Å [anticuboctahedron]"}, "lowest_mixture_of_other_formulas": [{"formula": "ScHf5", "space_group": "P-62m", "share_of_atoms": 0.713, "formation_energy_eV_per_atom": -0.006, "structure_is_from": "the Materials Project"}, {"formula": "HfZr2", "space_group": "P6/mmm", "share_of_atoms": 0.188, "formation_energy_eV_per_atom": -0.03, "structure_is_from": "OQMD"}, {"formula": "ScHf15", "space_group": "P-6m2", "share_of_atoms": 0.1, "formation_energy_eV_per_atom": -0.004, "structure_is_by_analogy": true}], "energy_above_that_mixture_meV_per_atom": 6}, "notes_on_the_results": {"notes": ["No lower state came from starting with parallel spins."]}, "run_times": {"relaxation_and_ground_state": ["The learned potential PET-MAD, first guess at the structure, which DFT may not use (8 atoms): 12 s on 4 vCPUs (AMD EPYC).", "r²SCAN single point, 5 runs (8 atoms): from 19 s (48 k-points, spin-polarised) to 48 s (504 k-points) on 4 vCPUs (AMD EPYC), summing to 2.5 min.", "r²SCAN relaxation (8 atoms, 216 k-points, 5 steps): 16 s on 16 vCPUs (AMD EPYC).", "r²SCAN single point with band energies (8 atoms, 252 k-points, bands at 202 k-points): 25 s on 16 vCPUs (AMD EPYC).", "r²SCAN single point with density of states (8 atoms, 150 k-points, 1,200-point k-mesh for the density of states): 18 s on 16 vCPUs (AMD EPYC).", "r²SCAN+SOC single point with density of states (8 atoms, 150 k-points, 1,200-point k-mesh for the density of states): 64 s on 16 vCPUs (AMD EPYC).", "Together these used 44 vCPU-minutes."]}}